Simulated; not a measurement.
{"formula": "LiTlCl4", "space_group": "P-42c", "property": "effective masses", "method": {"name": "r²SCAN+rVV10 without spin–orbit coupling or phonons, as the bare bands' conductivity masses, averaged over each edge's carriers at 300 K", "program": "The DFT code and BoltzTraP2 26.3.1", "known_error": "We have no test on bands as narrow as its holes', whose masses depend strongly on the functional, and whose real carriers often hop as small polarons, while in our tests the electrons' masses of 12 semiconductors were 8% off HSE06's."}, "notes": ["A carrier's mass is the harmonic mean over directions.", "The distance to the next band is the least at one k-point, among the states within 0.1 eV of the edge.", "Spin–orbit coupling on its heavy atoms can change the masses markedly.", "Spin–orbit coupling splits a degenerate valence top, and can make the holes' density-of-states mass lighter.", "The remaining notes are on the crystal's structure and ground state.", "The gap of a halide in r²SCAN+rVV10 is typically 25 to 35% too narrow, by our tests."], "values": {"electron_mass_mₑ": 0.72, "electron_masses_by_direction_mₑ": {"in the ab plane": 0.62, "along c": 1.0}, "electron_density_of_states_mass_mₑ": 0.69, "effective_density_of_conduction_states_at_300_K_per_cm3": 1.4e+19, "conduction_bottom_at": "Γ", "distance_to_the_next_conduction_band_eV": 0.24, "hole_mass_mₑ": 3.0, "hole_masses_by_direction_mₑ": {"in the ab plane": 2.6, "along c": 4.5}, "hole_density_of_states_mass_mₑ": 6.4, "effective_density_of_valence_states_at_300_K_per_cm3": 4.1e+20, "valence_top_at": "Γ", "distance_to_the_next_valence_band_eV": 0.0}, "structure": {"cell": {"a": 5.341, "c": 11.151}, "sites": [["Li", "2e", 0, 0, 0], ["Tl", "2b", 0.5, 0, 0.25], ["Cl", "8n", 0.2667, 0.2412, 0.6205]], "relaxed_in": "r²SCAN+rVV10", "starting_structure": "a calculated one from the Alexandria database"}, "ground_state": {"method": "r²SCAN+rVV10", "program": "dft", "energy_above_hull_meV_per_atom": 51, "magnetic_order": "none"}, "notes_on_the_results": {"notes": ["Two bands meet at the valence top, to within 5 meV.", "The remaining notes are on the crystal's structure and ground state.", "Another structure of this formula, one from Alexandria in space group C2/m, lies 50 meV per atom below the crystal."]}, "run_times": {"this_property": ["r²SCAN+rVV10 single point with band energies, 2 runs (12 atoms, 32 k-points): 17 s (bands at 29 k-points) and 19 s (bands at 30 k-points) on 4 vCPUs (Intel Xeon).", "r²SCAN+rVV10 single point with band energies, 4 runs (12 atoms, 32 k-points): from 11 s (bands at 150 k-points) to 25 s (bands at 320 k-points) on 16 vCPUs (Intel Xeon), summing to 69 s.", "BoltzTraP2, band interpolation and Boltzmann transport (12 atoms, 10 bands, 432 irreducible k-points): 10 s on 4 vCPUs (AMD EPYC).", "Together these used 21 vCPU-minutes."]}}